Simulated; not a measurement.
{"formula": "Ba2Ag2In3", "space_group": "C2/m", "property": "plasma frequency and Fermi velocity", "method": {"name": "r²SCAN", "program": "The DFT code and BoltzTraP2 26.3.1", "known_error": "In our tests on 28 metals, its plasma frequencies missed the measured ones by 13% in the median and were mostly too high, most of all in the magnets Fe and FeSn, at 1.7 and 2.6 times the measured."}, "notes": ["BoltzTraP2 interpolated the bands from 700 irreducible k-points. The sums over the Fermi surface are at 300 K, without spin–orbit coupling. The plasma frequency is Drude's, unscreened. All electrons are taken to have one mean free path λ, which isn't calculated. Correlations that make electrons heavier are left out."], "values": {"plasma_frequency_eV": 3.8, "rms_fermi_velocity_1e5_m_per_s": 5.72, "resistivity_times_mean_free_path_1e-16_ohm_m2": 21.5, "lowest_plasma_frequency_eV": 3.05, "highest_plasma_frequency_eV": 4.19, "resistivity_times_mean_free_path_along_best_axis_1e-16_ohm_m2": 18.1, "resistivity_times_mean_free_path_along_worst_axis_1e-16_ohm_m2": 30.5}, "structure": {"cell": {"a": 12.328, "b": 4.695, "c": 8.444, "beta": 122.01}, "sites": [["Ba", "4i", 0.3702, 0, 0.238], ["Ag", "4i", 0.3671, 0, 0.804], ["In", "2a", 0, 0, 0], ["In", "4i", 0.1467, 0, 0.4375]], "relaxed_in": "r²SCAN", "starting_structure": "a calculated one from the Alexandria database"}, "ground_state": {"method": "r²SCAN", "program": "dft", "energy_above_hull_meV_per_atom": 91, "magnetic_order": "none"}, "notes_on_the_results": {"notes": ["The plasma frequency is 4.19 eV at 21° from the normal to the ab plane, 4.05 along b and 3.05 at 2° from [10−1], with a root mean square of 3.80. On their own k-mesh, these sums have 0.50 states per eV and atom at the Fermi level.", "The resistivity times λ is 18.1 × 10⁻¹⁶ Ω m² along b, 19.4 at 22° from the normal to the ab plane and 30.5 along [10−1], with a harmonic mean of 21.5."]}, "run_times": {"this_property": ["r²SCAN single point with band energies, 5 runs (7 atoms, 240 k-points): from 8 s (bands at 116 k-points) to 15 s (bands at 320 k-points) on 16 vCPUs, summing to 61 s.", "BoltzTraP2, band interpolation and Boltzmann transport, 3 runs (7 atoms): from 4 s (5 bands, 116 irreducible k-points) to 7 s (5 bands, 700 irreducible k-points) on 4 vCPUs (Intel Xeon), summing to 16 s.", "Together these used 17 vCPU-minutes."]}}